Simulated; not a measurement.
{"material": "amorphous SiO₂/largely crystalline HfO₂ with an oxide layer of La, at 10.9×10¹⁴ cations/cm²", "family": "thinner and thicker dipole layers between amorphous silica and largely crystalline hafnia", "design": {"dopant": "La", "codopant": null, "share": 50, "cations": 12}, "added_cations_1e14_per_cm2": {"La": 10.88}, "method": "Learned potentials made this structure. NEP89 quenched the two films, and PET-MAD relaxed them, and then, with every mass set to 25 u, melted the middle of the stack at 5000 K, held it at 3200 K for 4.5 ps, cooled it to 1400 K in 9 ps and then to 100 K, and relaxed it. r²SCAN at 500 eV (PAW, Γ point, dipole correction) then relaxed it for up to 12 steps, towards 0.12 eV/Å. Atoms tagged 0 stayed where the potentials put them, and those tagged 2 moved as one body. The undoped stacks' and crystalline oxides' values were calculated beforehand in the DFT code, with the same PAW files. A threshold shift is the vacuum step of a blank, which is the same stack with a layer of HfO₂, less this stack's. The blank's layer has as many cations as this one. What HSE06 adds to the blank is taken from a blank with eight. No cell was tested for whether bonds still join the silica to the hafnia.", "check_against_measurements": "At this dose the method failed its check. With La, Al and Y, mean shifts from the blank were 0.37 V off, where predicting no shift gives 0.29, though the three came out in the measured order. From the stack with no layer, which wasn't the check's zero, they were 0.20 V off. The measured values were interpolated or scaled from other doses, and the other elements and quantities are unchecked at this one. Measured with La alone, in other stacks: −55 mV for each 10¹⁴/cm² (Suarez-Segovia et al., IEEE Electron Device Letters), and −0.35 V from a cap of unknown dose (Sato et al., VLSI Symposium 2008).", "limits": "There is no silicon channel, gate metal or fixed charge, and the layer was put at the interface by hand. The potentials have no explicit long-range electrostatics. PET-MAD's energies favour large dipoles more than r²SCAN's do, so it probably exaggerates differences between layers. The slab's free faces can set its gap. The melt's height is fixed by an assumed volume for each oxide, which the added thickness mostly repeats.", "note": "This is one small glass. Its step scatters from glass to glass by 0.6 to 1.2 V, depending on the layer, so only the mean of many is a prediction. A state's shares are as the DFT code divides it among the atoms, and another division would give other shares.", "zero_of_the_shifts": "The blank only adds HfO₂ to HfO₂, which should shift nothing, yet its vacuum step lies 0.41 ± 0.05 V from that of the stack with no layer, for an unknown cause. So the zero of these shifts is unsure by about that much, and those from the blank were mostly more negative than the measured ones.", "threshold_shift_of_all_cells_V": {"mean": -0.911, "standard_error": 0.063, "cells": 128, "mean_from_the_stack_with_no_layer": -0.501}, "r2SCAN": {"vacuum_step_hafnia_less_silica_eV": -0.253, "slab_gap_eV": 3.641, "highest_filled_state_shares": {"Si": 0.0, "O": 0.94, "Hf": 0.05, "La": 0.01}, "lowest_empty_state_shares": {"Si": 0.32, "O": 0.58, "Hf": 0.0, "La": 0.11}, "threshold_shift_V": -1.74, "largest_force_left_eV_per_angstrom": 2.336, "dopants": {"La": {"effective_coordination_number": 5.34, "oxygen_bond_angstrom": 2.426, "share_of_its_oxygens_on_Si": 0.51, "share_of_its_oxygens_on_Hf": 0.58}}, "Si_O_Si_bridges": 37, "oxygens_on_one_Si": 22, "O_O_bonds": 0}, "structure_from_the_learned_potentials": {"cell_angstrom": [10.5, 10.5, 31.0], "elements": "Si Si Si O O Si O Si O O O O O Si O Si O Si O O O Si O O Si O O O O O Si Si Si O Si Si O Si O O O O Si O Si O O O O O Si Si O O O Si Si O O O Si O O Si O O O O O O O O O O Hf O Hf Hf Hf O O Hf O O O O O O Hf Hf O Hf Hf O O Hf Hf O O Hf Hf Hf O O O Hf O Hf O Hf Hf O O O O O Hf O O Hf O O O O O O O O O O Hf O O O O O Hf O O Hf O O O Hf La La O La La La O O O La O O O O La O O O La O La O O La O O La O La O", "tags": "011111111000010101011101111100100011001111100111110000000001000010010111211122221121122112212122121221212111221211121122111121211211222121222221111111111111111111111111111111", "positions_angstrom": [[6.223, 4.49, 6.566], [8.882, 4.645, 11.371], [7.334, 2.31, 12.903], [5.732, 2.029, 12.65], [1.673, 3.231, 14.816], [2.658, 5.372, 9.591], [1.217, 4.76, 9.268], [9.399, 0.128, 12.673], [2.819, 5.461, 11.3], [4.187, 0.811, 5.916], [7.568, 8.087, 6.017], [6.368, 3.982, 8.094], [7.666, 4.291, 5.818], [9.167, 6.498, 16.331], [9.73, 7.758, 7.498], [4.655, 2.236, 11.427], [4.166, 2.169, 8.11], [7.972, 1.762, 15.952], [9.373, 4.705, 7.753], [7.309, 0.239, 16.007], [4.981, 9.404, 13.952], [3.707, 8.74, 13.212], [4.89, 8.663, 6.371], [9.046, 9.757, 13.992], [2.878, 3.81, 15.754], [8.125, 5.717, 17.31], [4.236, 3.413, 14.921], [5.402, 3.329, 10.492], [3.679, 10.112, 8.209], [10.27, 10.38, 7.226], [6.989, 9.268, 9.14], [9.988, 9.17, 8.24], [6.169, 7.696, 6.826], [6.127, 0.39, 8.391], [6.791, 6.897, 11.058], [5.449, 4.49, 9.367], [9.416, 6.224, 5.469], [9.2, 7.764, 5.964], [7.778, 3.7, 12.139], [3.901, 4.684, 8.86], [3.177, 7.429, 14.034], [8.113, 1.061, 12.263], [2.743, 7.144, 11.118], [8.571, 9.499, 8.917], [10.389, 3.931, 8.765], [5.856, 5.87, 10.146], [6.859, 8.534, 10.651], [9.534, 3.704, 10.144], [2.795, 6.992, 9.48], [6.449, 6.828, 12.621], [9.216, 4.729, 6.122], [3.746, 9.859, 6.589], [6.428, 7.874, 8.45], [5.076, 3.48, 5.961], [2.205, 9.547, 6.049], [0.645, 10.102, 5.893], [0.906, 2.618, 6.223], [0.977, 9.071, 8.86], [0.717, 1.18, 5.421], [8.278, 6.107, 10.898], [3.995, 2.358, 6.49], [5.842, 6.102, 6.528], [2.51, 2.918, 6.098], [4.596, 0.791, 8.872], [4.378, 0.902, 10.472], [0.59, 2.769, 7.843], [10.373, 3.712, 5.547], [1.384, 7.788, 11.616], [10.183, 8.895, 5.198], [10.099, 5.013, 12.354], [7.148, 2.4, 17.256], [9.033, 8.008, 16.988], [9.868, 4.598, 23.98], [1.105, 7.583, 20.47], [3.007, 1.912, 21.548], [6.442, 6.226, 19.527], [1.119, 0.463, 24.273], [6.368, 8.371, 25.37], [2.864, 3.124, 25.372], [6.368, 9.845, 23.981], [4.894, 5.516, 22.184], [8.506, 0.131, 20.401], [6.367, 1.872, 23.787], [2.891, 1.05, 19.773], [4.578, 0.566, 16.849], [4.616, 1.828, 25.745], [1.118, 1.833, 25.745], [1.712, 3.294, 20.96], [6.333, 2.19, 21.677], [9.868, 3.126, 25.372], [2.869, 9.848, 23.987], [9.903, 7.222, 21.605], [6.365, 3.123, 25.372], [7.901, 0.754, 22.178], [1.118, 7.081, 25.746], [9.871, 8.376, 25.374], [7.697, 7.806, 18.671], [2.868, 1.875, 23.787], [3.082, 9.03, 19.868], [4.618, 0.461, 24.272], [4.615, 5.709, 24.266], [1.983, 7.275, 15.86], [6.371, 7.121, 23.783], [1.401, 0.509, 22.043], [8.114, 1.828, 25.744], [6.334, 0.48, 17.852], [9.536, 1.733, 16.274], [4.967, 9.568, 20.676], [8.119, 7.078, 25.739], [1.117, 5.714, 24.27], [6.311, 6.74, 21.535], [1.114, 4.275, 25.799], [4.633, 7.882, 21.536], [6.971, 8.656, 20.61], [0.717, 5.684, 22.141], [4.616, 4.269, 25.793], [0.684, 6.404, 18.686], [4.621, 3.054, 21.294], [9.874, 1.877, 23.789], [2.868, 8.373, 25.372], [9.801, 9.516, 11.553], [2.543, 5.784, 18.901], [9.282, 6.852, 19.664], [5.106, 9.627, 18.707], [8.116, 4.27, 25.795], [6.537, 1.085, 19.911], [9.87, 9.848, 23.986], [6.366, 7.967, 17.232], [1.324, 8.098, 17.627], [6.367, 4.595, 23.98], [1.309, 9.768, 20.427], [9.594, 1.728, 19.99], [4.619, 7.076, 25.739], [2.866, 7.125, 23.785], [9.878, 7.127, 23.786], [9.831, 9.261, 21.113], [8.116, 5.71, 24.268], [4.688, 0.524, 22.086], [2.865, 4.597, 23.984], [8.118, 0.459, 24.272], [4.62, 9.518, 25.797], [8.116, 9.52, 25.798], [1.12, 9.523, 25.802], [3.135, 9.741, 17.825], [2.897, 5.984, 21.202], [6.824, 8.346, 15.002], [0.872, 10.468, 18.642], [3.699, 0.972, 14.794], [4.716, 5.466, 13.675], [1.218, 2.462, 18.627], [0.639, 8.188, 14.803], [2.936, 5.45, 15.781], [2.71, 9.983, 12.943], [8.085, 4.046, 18.883], [8.693, 6.618, 14.8], [0.227, 6.006, 16.603], [3.656, 8.112, 16.75], [3.246, 2.6, 12.064], [1.103, 3.232, 12.713], [2.832, 3.172, 17.206], [7.681, 3.528, 21.149], [5.67, 6.283, 15.335], [1.454, 10.06, 10.844], [2.116, 0.01, 16.197], [10.321, 9.958, 16.387], [8.214, 6.125, 22.118], [10.353, 4.449, 19.108], [10.039, 3.34, 21.749], [0.201, 1.137, 12.598], [7.585, 2.455, 14.496], [9.939, 7.514, 12.986], [8.044, 9.888, 18.526], [4.857, 6.244, 17.474], [3.99, 7.991, 11.712]]}, "structure_after_r2SCAN": {"cell_angstrom": [10.5, 10.5, 31.0], "elements": "Si Si Si O O Si O Si O O O O O Si O Si O Si O O O Si O O Si O O O O O Si Si Si O Si Si O Si O O O O Si O Si O O O O O Si Si O O O Si Si O O O Si O O Si O O O O O O O O O O Hf O Hf Hf Hf O O Hf O O O O O O Hf Hf O Hf Hf O O Hf Hf O O Hf Hf Hf O O O Hf O Hf O Hf Hf O O O O O Hf O O Hf O O O O O O O O O O Hf O O O O O Hf O O Hf O O O Hf La La O La La La O O O La O O O O La O O O La O La O O La O O La O La O", "tags": "011111111000010101011101111100100011001111100111110000000001000010010111211122221121122112212122121221212111221211121122111121211211222121222221111111111111111111111111111111", "positions_angstrom": [[6.223, 4.49, 6.566], [8.923, 4.567, 11.34], [7.259, 2.286, 12.636], [5.66, 1.976, 12.469], [2.079, 2.849, 15.481], [2.664, 5.439, 9.436], [1.218, 4.798, 9.2], [9.349, 0.088, 12.498], [2.988, 5.612, 11.104], [4.187, 0.811, 5.916], [7.568, 8.087, 6.017], [6.368, 3.982, 8.094], [7.666, 4.291, 5.818], [9.478, 6.544, 16.105], [9.73, 7.758, 7.498], [4.439, 2.294, 11.412], [4.166, 2.169, 8.11], [8.138, 1.804, 15.554], [9.373, 4.705, 7.753], [7.472, 0.315, 15.7], [5.209, 9.469, 13.567], [3.91, 8.812, 12.87], [4.89, 8.663, 6.371], [8.999, 9.594, 13.733], [3.367, 3.848, 15.756], [8.483, 5.665, 17.025], [4.538, 3.337, 14.765], [5.116, 3.447, 10.497], [3.679, 10.112, 8.209], [10.27, 10.38, 7.226], [6.999, 9.27, 9.131], [9.988, 9.17, 8.24], [6.169, 7.696, 6.826], [6.127, 0.39, 8.391], [6.905, 6.88, 10.975], [5.401, 4.525, 9.314], [9.416, 6.224, 5.469], [9.2, 7.764, 5.964], [7.64, 3.679, 11.865], [3.92, 4.792, 8.667], [3.455, 7.478, 13.691], [8.059, 1.017, 12.049], [2.848, 7.27, 10.843], [8.571, 9.499, 8.917], [10.389, 3.931, 8.765], [5.967, 5.856, 10.077], [6.957, 8.521, 10.625], [9.554, 3.652, 10.113], [2.754, 7.051, 9.218], [6.512, 6.816, 12.519], [9.216, 4.729, 6.122], [3.746, 9.859, 6.589], [6.428, 7.874, 8.45], [5.076, 3.48, 5.961], [2.205, 9.547, 6.049], [0.645, 10.102, 5.893], [0.906, 2.618, 6.223], [0.977, 9.071, 8.86], [0.717, 1.18, 5.421], [8.416, 6.098, 10.892], [3.995, 2.358, 6.49], [5.842, 6.102, 6.528], [2.51, 2.918, 6.098], [4.596, 0.791, 8.872], [4.214, 0.971, 10.433], [0.59, 2.769, 7.843], [10.373, 3.712, 5.547], [1.522, 7.89, 11.452], [10.183, 8.895, 5.198], [10.064, 4.771, 12.455], [7.568, 2.476, 16.95], [9.423, 8.016, 16.847], [10.216, 4.838, 23.688], [1.403, 7.882, 20.139], [3.345, 2.166, 21.322], [6.738, 6.409, 19.296], [1.467, 0.703, 23.981], [6.716, 8.612, 25.078], [3.212, 3.365, 25.08], [6.716, 10.086, 23.689], [5.215, 5.767, 21.898], [8.847, 0.351, 20.069], [6.715, 2.113, 23.496], [3.145, 1.255, 19.579], [4.8, 0.673, 16.654], [4.964, 2.068, 25.453], [1.466, 2.074, 25.453], [2.061, 3.533, 20.688], [6.669, 2.386, 21.39], [10.215, 3.367, 25.081], [3.217, 10.088, 23.695], [10.231, 7.481, 21.317], [6.712, 3.364, 25.08], [8.263, 0.976, 21.858], [1.466, 7.322, 25.454], [10.219, 8.616, 25.082], [7.968, 7.957, 18.434], [3.216, 2.116, 23.495], [3.427, 9.256, 19.534], [4.965, 0.702, 23.98], [4.963, 5.95, 23.974], [2.29, 7.31, 15.486], [6.719, 7.362, 23.491], [1.707, 0.763, 21.779], [8.461, 2.069, 25.452], [6.61, 0.601, 17.57], [9.74, 1.8, 15.489], [5.314, 9.792, 20.36], [8.466, 7.319, 25.447], [1.465, 5.955, 23.978], [6.656, 6.972, 21.279], [1.462, 4.516, 25.507], [4.976, 8.156, 21.283], [7.316, 8.864, 20.358], [1.063, 5.967, 21.838], [4.964, 4.51, 25.502], [0.976, 6.621, 18.409], [4.968, 3.26, 21.003], [10.222, 2.118, 23.497], [3.216, 8.614, 25.08], [9.879, 9.584, 11.337], [2.858, 6.103, 18.651], [9.589, 7.01, 19.417], [5.539, 9.605, 18.382], [8.464, 4.511, 25.503], [6.821, 1.242, 19.604], [10.218, 10.088, 23.694], [6.739, 7.868, 16.929], [1.683, 8.224, 17.261], [6.715, 4.835, 23.688], [1.653, 10.065, 20.099], [9.891, 1.993, 19.627], [4.967, 7.317, 25.447], [3.214, 7.365, 23.494], [10.226, 7.368, 23.494], [10.167, 9.529, 20.803], [8.464, 5.95, 23.976], [5.03, 0.744, 21.796], [3.212, 4.838, 23.692], [8.465, 0.7, 23.98], [4.968, 9.758, 25.505], [8.464, 9.76, 25.506], [1.468, 9.764, 25.51], [3.53, 9.645, 17.446], [3.234, 6.378, 20.936], [6.925, 8.244, 14.706], [1.12, 10.682, 18.321], [3.983, 0.977, 14.483], [4.814, 5.339, 13.414], [1.775, 2.742, 18.349], [0.874, 8.225, 14.513], [3.012, 5.386, 15.202], [2.855, 10.031, 12.74], [8.518, 4.073, 18.599], [8.934, 6.689, 14.601], [0.56, 6.078, 16.294], [4.04, 8.035, 16.418], [3.108, 2.586, 12.236], [0.806, 3.057, 13.614], [3.715, 3.941, 17.375], [8.017, 3.724, 20.883], [5.812, 6.114, 15.122], [1.529, 10.217, 10.767], [2.454, -0.104, 15.859], [10.656, 9.952, 16.167], [8.551, 6.369, 21.851], [10.777, 4.621, 18.765], [10.391, 3.532, 21.469], [0.131, 1.136, 12.638], [7.57, 2.53, 14.198], [10.082, 7.525, 12.738], [8.356, 10.041, 18.208], [5.178, 6.112, 17.295], [4.098, 8.192, 11.309]]}, "run_times": ["melt and quench of 2 cells with the learned potential PET-MAD, 64 runs (174 atoms): 2,395 to 6,739 s each on 4 vCPUs (AMD EPYC, Intel Xeon).", "r²SCAN relaxation, 128 runs (174 atoms): 139 to 1,175 s each on 16 vCPUs (AMD EPYC, Intel Xeon).", "HSE06 single point, 4 runs (174 atoms): 492 to 1,382 s each on 16 vCPUs (AMD EPYC, Intel Xeon)."]}